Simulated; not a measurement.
{"formula": "CoSbS3", "space_group": "Pnma", "property": "point defect", "of": {"defect": "Cl on S's site", "site": ["S", "4c", 0.1831, 0.25, 0.4925]}, "method": {"name": "r²SCAN supercell at one k-point, searched from several starting structures in PBEsol, corrected for its size, and set against HSE06's band edges", "program": "VASP 6.6.1, with our DFT code for the band edges and the permittivity, and pydefect 0.10.1 for the correction"}, "notes": ["Charges from +1 to −1 were calculated, in a supercell of 80 atoms whose images lie 11.1 Å apart. There, at one mean-value k-point, away from Γ, VASP relaxed twelve defect structures with PBEsol, and then, with r²SCAN, the best at each charge that the defect held. A relaxation stops, often at its first step in the second functional, once it is predicted to gain under 4 meV more in the first or 8 meV in the second, and that gain is counted. One that runs out of steps may have up to 50 meV left. The size correction (after Kumagai and Oba) uses a static permittivity of 19 to 62 by axis. Of three sites it is on the one that is lowest at a charge of +1, by 0.19 and 0.28 eV in PBEsol. Its other charges were started only there, and on another site its levels may differ.", "Cl₂ is taken as no richer than at 1000 K and 1 bar, and all else is at 0 K.", "Only the nearest neighbours are listed, so longer bonds may be left out. HSE06 may make the gap of a non-magnetic compound of Co far too wide, as it does pyrite's by over 1 eV, so levels may lie nearer one edge or both than is given. The edges' error also passes into the formation energies of charged states, and of those with a shallow or localised carrier."], "caution": "Some of these results are doubtful; see the notes after them.", "values": {"host_band_gap_eV": 1.05, "stable_charges": [1, 0], "transition_levels": [{"charges": "+1/0", "above_valence_band_eV": 1.04, "below_conduction_band_eV": 0.01, "kind": "shallow donor"}], "formation_energy_with_fermi_level_at_valence_band_top_eV": {"+1": 0.1, "0": 1.15}, "formation_energy_with_fermi_level_in_mid_gap_eV": 0.63, "growth_for_these_energies": {"favours_the_defect": "most", "chemical_potentials_from_elements_at_0_K_eV": {"Cl": -1.29, "S": -0.18}, "in_equilibrium_with": ["the phases into which the crystal would decompose, in its place", "solid CoS₂ from the Materials Project", "solid Co₃S₄ from the Materials Project", "solid Sb₂S₃ from the Materials Project", "solid Sb₄S₅Cl₂ from the Materials Project"]}}, "structure": {"cell": {"a": 8.502, "b": 3.537, "c": 12.551}, "sites": [["Co", "4c", 0.1565, 0.25, 0.0463], ["Sb", "4c", 0.0191, 0.25, 0.6653], ["S", "4c", 0.1831, 0.25, 0.4925], ["S", "4c", 0.2813, 0.25, 0.2067], ["S", "4c", 0.4991, 0.25, 0.5969]], "relaxed_in": "r²SCAN", "starting_structure": "a calculated one from the Alexandria database"}, "ground_state": {"method": "r²SCAN", "program": "our DFT code", "energy_above_hull_meV_per_atom": 36, "magnetic_order": "none"}, "notes_on_the_results": {"notes": ["Aligned by the mean electrostatic potential, HSE06's valence-band top lies 0.39 eV below r²SCAN's, and its conduction-band bottom 0.20 eV above r²SCAN's, whose gap is 0.46 eV with the supercell's settings. These values leave out spin–orbit coupling, which hardly changes the ground state's gap. Unless it is said below, a deep level stays put while those edges move, so its depth changes by that edge's shift.", "The level (+1/0) is shallow: no deeper state of its electron was found by a search that began in PBEsol, and a hydrogen-like model with a calculated band mass of 0.95 free-electron masses binds it by roughly 0.013 eV.", "At a charge of +1, it has 2 Co at 2.39 Å, where S had 2 Co at 2.33 Å and 1 Sb at 2.58 Å (of which 1 Sb is now 3.08 Å away).", "These energies put the crystal 36 meV per atom above its competing phases of other formulas, so it is taken as level with them, which narrows the chemical potentials' range or fixes them.", "This method can miss carriers that trap themselves on low-spin Co in its oxides, so it may miss one on Co here, and a shallow level may in truth be deep. At a charge of −1 the extra electrons spread widely from each of the search's usual starting structures that settled in PBEsol, whose conduction band lies too low. So four distorted starting structures were relaxed again at a k-point where that band lies 0.28 eV higher. None gave a settled structure with those electrons localised in the gap. A DX centre isn't ruled out.", "The remaining notes are on the crystal's structure and ground state.", "In r²SCAN, a gap as narrow as this crystal's is often half the real one, or less."], "on_the_method": {"known_error": "Twenty donors' levels were 0.15 eV from measured ones on average, but the seven deeper than 0.1 eV were 0.4 off and the worst 1.4; formation energies were 0.5 eV off for Schottky and Frenkel pairs, nearly all in halides, and a like calculation of neutral oxygen vacancies was 0.8 eV off."}}, "run_times": {"this_property": ["Our DFT code, r²SCAN single point (20 atoms, 32 k-points): 16 s on 4 vCPUs (Intel Xeon).", "Our DFT code, r²SCAN single point (20 atoms, 165 k-points): 17 s on 16 vCPUs (Intel Xeon).", "Our DFT code, HSE06 single point with band energies (20 atoms, 48 k-points, bands at 5 k-points): 94 s on 32 vCPUs (AMD EPYC).", "Our DFT code, r²SCAN single point with band energies (20 atoms, 64 k-points, bands at 4 k-points): 33 s on 4 vCPUs (Intel Xeon).", "Our DFT code, r²SCAN DFPT Γ-point phonons, permittivity and Born charges with their ground state (20 atoms, 60 k-points, further k-points of its own for the field's response): 5.7 min on 16 vCPUs (Intel Xeon).", "Our DFT code, r²SCAN DFPT Γ-point phonons with their ground state (20 atoms, 240 k-points): 4.7 min on 16 vCPUs (Intel Xeon).", "pydefect, finite-size charge corrections, 11 runs: 2 to 4 s each on 4 vCPUs, summing to 31 s.", "Its runs, timed or not, include those on the perfect crystal, and any on an element, but not those behind its hull of competing phases."]}}